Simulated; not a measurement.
{"formula": "Tl5Br4F", "space_group": "I4/mmm", "property": "band gap", "method": {"name": "HSE06, without phonons or spin–orbit coupling, but for the values that name the coupling", "program": "dft", "known_error": "In our tests on ten halides of Tl or Pb, HSE06 without spin–orbit coupling missed the measured gap by 0.3 eV on average, either way."}, "notes": ["The change that spin–orbit coupling makes to the gap is from HSE06 made self-consistent with it.", "In our tests on five halides of Tl or Pb, HSE06's gap with the coupling was 0.4 to 1.0 eV narrower than the measured one.", "Coordinates of k are in the reciprocal axes of the conventional cell."], "structure": {"cell": {"a": 4.527, "c": 31.713}, "sites": [["Tl", "2a", 0, 0, 0], ["Tl", "4e", 0, 0, 0.2037], ["Tl", "4e", 0, 0, 0.4165], ["Br", "4e", 0, 0, 0.1015], ["Br", "4e", 0, 0, 0.3122], ["F", "2b", 0, 0, 0.5]], "relaxed_in": "r²SCAN+rVV10", "starting_structure": "a calculated one from the Alexandria database"}, "values": {"band_gap_eV": 2.46, "gap_type": "direct", "valence_top_at": "zone-boundary point k = (0.5, 0, 0.5)", "conduction_bottom_at": "zone-boundary point k = (0.5, 0, 0.5)", "least_direct_gap_eV": 2.46, "band_gap_with_spin_orbit_eV": 2.26, "least_direct_gap_with_spin_orbit_eV": 2.26}, "ground_state": {"method": "r²SCAN+rVV10", "program": "dft", "energy_above_hull_meV_per_atom": 91, "band_gap_eV": 1.96, "band_gap_with_spin_orbit_eV": 1.76, "magnetic_order": "none"}, "run_times": {"this_property": ["HSE06 single point with band energies, 2 runs (10 atoms, 25 k-points): 12 s (bands at 1 k-point) and 19 s (bands at 2 k-points) on 16 vCPUs (Intel Xeon).", "HSE06+SOC single point with band energies (10 atoms, 25 k-points, bands at 2 k-points): 1.8 min on 16 vCPUs (Intel Xeon).", "Together these used 37 vCPU-minutes."]}}